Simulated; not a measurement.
{"formula": "BaEu2(PO4)2", "space_group": "R-3m", "property": "magnetocrystalline anisotropy and orbital moments", "method": {"name": "r²SCAN with spin–orbit coupling, in the projected form, by second variation, and then self-consistently", "program": "dft", "known_error": "On insulators of Gd and Eu in our tests, the results that passed our checks missed the measured anisotropy by up to 0.4 meV for each such atom. r²SCAN has no unique form for spins that can tilt. On 60 random magnets with small cells, in the DFT code but with older PAW data and coarser k-meshes, the spin–orbit part in its multicollinear form, which we trust less, differed from the projected form's by a median of 21%, and had the other sign for 6."}, "notes": ["These values belong to the calculated collinear order, which may well not be the real one, and another order would have others.", "A half-filled f shell has next to no orbital moment, so its own anisotropy is small. In our tests on gadolinium and on compounds of it and of europium, the results that passed our checks missed the measured anisotropy by up to 0.4 meV for each such atom in insulators, in r²SCAN, and by up to 1.8 in metals, in PBEsol. Semilocal functionals put europium's filled f levels too high, so where they come near the Fermi level the miss can be larger. In our tests on its compounds they mostly came so near that no result passed them.", "The anisotropy is for 0 K, and includes the dipolar energy. We haven't tested the orbital moments against measurements.", "The remaining notes are on the crystal's structure and ground state.", "r²SCAN can make the volume of a compound of divalent Eu 5% too small.", "r²SCAN puts europium's filled 4f states too high, so the real gap may be much wider than r²SCAN's.", "r²SCAN can choose the wrong magnetic order, or give one to a crystal that really has none."], "caution": "Some of these results are doubtful; see the notes after them.", "structure": {"cell": {"a": 5.44, "c": 20.212}, "sites": [["Ba", "3a", 0, 0, 0], ["Eu", "6c", 0, 0, 0.2067], ["P", "6c", 0, 0, 0.41], ["O", "6c", 0, 0, 0.3339], ["O", "18h", 0.1542, 0.8458, 0.5635]], "relaxed_in": "r²SCAN", "starting_structure": "a calculated one from the Open Quantum Materials Database"}, "values": {"anisotropy_constant_MJ_per_m3": -0.56, "anisotropy_energy_meV_per_magnetic_atom": -0.3, "easy_plane_at_right_angles_to": "c", "direction_is_clear_of_the_known_error": false, "spin_magnetisation_T": 0.94, "orbital_moments_μB": {"spins along c": {"Eu": -0.007}, "spins along a": {"Eu": -0.012}}}, "ground_state": {"method": "r²SCAN", "program": "dft", "energy_above_hull_meV_per_atom": 23, "magnetic_order": "ferromagnetic", "kind_of_order_is_decided_in_this_method": false}, "notes_on_the_results": {"notes": ["Spin–orbit coupling is added to the collinear state by second variation, and then self-consistently. In r²SCAN the spin moments within atomic spheres are Eu 6.80 μB. Without spin–orbit coupling, and on a rough k-mesh, the gap is about 1.6 eV. With the coupling, the narrowest in the self-consistent runs is 1.27 eV.", "The spins come out lying in the plane at right angles to c. Along c they cost 0.300 meV per magnetic atom more, so K = −0.56 MJ/m³. K is less than semilocal functionals can miss by for half-filled f shells, so which direction is easier isn't settled.", "In meV per magnetic atom, the energy along a less that along c is made of −0.209 from spin–orbit coupling in second variation, −0.015 from making it self-consistent and −0.077 from the dipolar fields between the atoms (without a sample's shape). Half the change in each element's spin–orbit energy is Ba +0.004, Eu −0.216, P +0.001, O +0.000. That splits what two elements cause together equally between them, and would add up to the first part if second order were exact.", "Orbital moments are means over a site's atoms, projected on orthogonalised (Löwdin) atomic orbitals, in second variation, and positive where parallel to the atom's spin.", "The anisotropy field 2|K|/M would be 1.48 T, but no field, magnetic hardness or energy product is given as a value, since K's sign isn't settled.", "The dipolar part is summed over the spin density of the run without spin–orbit coupling. It leaves out each atom's field on itself, taking an atom to be all the points that lie nearest to it. With touching spheres as the atoms, it would be −0.078 meV per magnetic atom, in place of −0.077.", "In its projected form, r²SCAN sees the spin density only along the direction that is being tested, so a tilt of the spins away from that direction has no exchange field.", "The finest k-mesh has 864 points, with a smearing of 0.05 eV. The directions are compared by their free energies at that smearing. The PAW data and the cutoff, of 594 eV, are the defaults of the DFT code.", "The remaining notes are on the crystal's structure and ground state.", "Going by its formulas, the lowest mixture of competing phases holds more trivalent Eu than the crystal does. r²SCAN binds that ion too weakly, and so puts the crystal too low against that mixture.", "The magnetic order is undecided, since the lowest states are too close to rank with confidence.", "The gap depends on the order: in r²SCAN and on the same k-points, another state, with opposed spins and no net moment, has a gap that is 0.12 eV wider."]}, "run_times": {"this_property": ["r²SCAN single point (13 atoms, 108 k-points, spin-polarised): 9 s on 8 vCPUs (Intel Xeon).", "NumPy and SciPy, dipolar sum over the spin density: 6 s on 8 vCPUs (Intel Xeon).", "r²SCAN single point with force-theorem magnetic anisotropy, continued from the converged state (13 atoms, 108 k-points, 864-point k-mesh for the non-self-consistent bands, spin-polarised): 63 s on 8 vCPUs (Intel Xeon).", "r²SCAN+SOC single point, 2 runs (13 atoms, 864 k-points, non-collinear): 2.2 to 6.1 min each on 8 vCPUs (Intel Xeon).", "Together these used 77 vCPU-minutes."]}}